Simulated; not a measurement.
{"formula": "Sc3MnGa2", "space_group": "Cmmm", "property": "plasma frequency and Fermi velocity", "method": {"name": "r²SCAN", "program": "The DFT code and BoltzTraP2 26.3.1", "known_error": "In our tests on 28 metals, its plasma frequencies missed the measured ones by 13% in the median and were mostly too high, most of all in the magnets Fe and FeSn, at 1.7 and 2.6 times the measured."}, "notes": ["BoltzTraP2 interpolated the bands from 312 irreducible k-points. The sums over the Fermi surface are at 300 K, without spin–orbit coupling. The plasma frequency is Drude's, unscreened. All electrons are taken to have one mean free path λ, which isn't calculated. Correlations that make electrons heavier are left out.", "These are the figures of the magnetic order that is given, and can change much with that order.", "The remaining notes are on the crystal's structure and ground state.", "r²SCAN can give a metal moments that are too large, or that the real one lacks, and can choose the wrong order."], "structure": {"cell": {"a": 4.703, "b": 14.221, "c": 3.395}, "sites": [["Sc", "2a", 0, 0, 0], ["Sc", "4i", 0, 0.3293, 0], ["Mn", "2c", 0.5, 0, 0.5], ["Ga", "4j", 0, 0.1585, 0.5]], "relaxed_in": "r²SCAN", "starting_structure": "a calculated one from the Alexandria database"}, "values": {"plasma_frequency_eV": 4.1, "rms_fermi_velocity_1e5_m_per_s": 4.17, "resistivity_times_mean_free_path_1e-16_ohm_m2": 13.3, "lowest_plasma_frequency_eV": 3.96, "highest_plasma_frequency_eV": 4.22, "resistivity_times_mean_free_path_along_best_axis_1e-16_ohm_m2": 12.3, "resistivity_times_mean_free_path_along_worst_axis_1e-16_ohm_m2": 15.4, "spin_polarisation_of_current_percent": 34}, "ground_state": {"method": "r²SCAN", "program": "dft", "energy_above_hull_meV_per_atom": 66, "magnetic_order": "ferromagnetic"}, "notes_on_the_results": {"notes": ["The plasma frequency is 4.22 eV along c, 4.13 along a and 3.96 along b, with a root mean square of 4.10.", "The resistivity times λ is 12.3 × 10⁻¹⁶ Ω m² along c, 12.8 along a and 15.4 along b, with a harmonic mean of 13.3.", "The mean plasma frequency is 3.36 eV for the majority spin and 2.36 eV for the minority spin, which add in squares. In these sums the two spins have 0.24 and 0.46 states per eV and atom, with root-mean-square velocities of 5.86 and 2.95 × 10⁵ m/s. With one relaxation time, the current's spin polarisation is 34%, in favour of the majority spin."]}, "run_times": {"this_property": ["r²SCAN single point with band energies, 3 runs (6 atoms, 768 k-points, spin-polarised): from 18 s (bands at 320 k-points) to 40 s (bands at 312 k-points) on 16 vCPUs, summing to 90 s.", "BoltzTraP2, band interpolation and Boltzmann transport, 2 runs (6 atoms, 11 bands): 14 s (312 irreducible k-points) and 18 s (126 irreducible k-points) on 4 vCPUs (AMD EPYC).", "Together these used 26 vCPU-minutes."]}}